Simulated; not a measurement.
{"formula": "RbZn2InCl6", "space_group": "C2/c", "property": "relaxed structure and formation energy", "method": {"name": "r²SCAN+rVV10", "program": "dft"}, "notes": ["DFT took every step of the relaxation. No distortion of lower symmetry was looked for, except any that an order of spins or orbitals brings, so the crystal may be unstable against one.", "The hull is built from a list of measured and predicted phases of these elements, in the same method. Most of those were relaxed by a learned potential and then loosely by DFT, which in a few left the potential's cell as it was.", "A label such as Cl1 counts that element's sites, in the structure's order.", "The formation energy is relative to bcc Rb, hcp Zn, fcc In and Cl₂ molecules.", "Our list of phases has no other structure of this formula, so none was compared.", "The gap of a halide in r²SCAN+rVV10 is typically 25 to 35% too narrow, by our tests."], "caution": "Some of these results are doubtful; see the notes after them.", "structure": {"cell": {"a": 7.306, "b": 17.742, "c": 8.752, "beta": 81.09}, "sites": [["Rb", "4e", 0, 0.0872, 0.25], ["Zn", "8f", 0.1519, 0.3282, 0.4642], ["In", "4e", 0, 0.4885, 0.25], ["Cl", "8f", 0.138, 0.3643, 0.0513], ["Cl", "8f", 0.1794, 0.065, 0.5726], ["Cl", "8f", 0.2338, 0.273, 0.6858]], "relaxed_in": "r²SCAN+rVV10", "before_relaxation": {"source": "a calculated one from the Alexandria database", "space_group": "C2/c", "cell": {"a": 9.959, "b": 15.045, "c": 9.742, "beta": 102.26}, "sites": [["Rb", "4e", 0, 0.0758, 0.25], ["Zn", "8f", 0.1668, 0.3513, 0.329], ["In", "4e", 0, 0.5992, 0.25], ["Cl", "8f", 0.0403, 0.3681, 0.0908], ["Cl", "8f", 0.2054, 0.0298, 0.5902], ["Cl", "8f", 0.239, 0.2836, 0.6816]]}}, "values": {"formation_energy_eV_per_atom": -1.506, "energy_above_hull_meV_per_atom": 33, "cohesive_energy_eV_per_atom": 2.98, "band_gap_eV": 4.02, "gap_is_direct": false, "least_direct_gap_eV": 4.07, "density_g_per_cm3": 3.22, "volume_Å3_per_atom": 28.02, "magnetic_order": "none", "dimensions_of_bonding": 3, "is_polar": false, "nearest_neighbours_Å": {"Zn–Cl": 2.24, "In–Cl": 2.89, "Rb–Cl": 3.25}, "neighbours": {"Rb": "8 Cl at 3.25 to 3.54 Å", "Zn": "4 Cl at 2.24 to 2.33 Å [ZnCl₄ tetrahedron, angles 92 to 123°]", "In": "4 Cl (2 at 2.89 and 2 at 3.15 Å) [InCl₄, all to one side, with angles of 72, 81 and 145°; 2 more Cl at 3.64 Å]", "Cl1": "1 Zn at 2.24 Å, 1 In at 2.89 Å (Zn–Cl–In 91°) and 1 Rb at 3.54 Å", "Cl2": "1 Zn at 2.26 Å, 1 In at 3.15 Å and 2 Rb at 3.29 and 3.32 Å", "Cl3": "2 Zn at 2.30 and 2.33 Å (88° apart) and 1 Rb at 3.25 Å"}, "shortest_distances_of_other_pairs_Å": {"Zn–Zn": 3.23, "Zn–In": 3.67}, "lowest_mixture_of_other_formulas": [{"formula": "ZnCl2", "space_group": "P4_2/nmc", "share_of_atoms": 0.45, "formation_energy_eV_per_atom": -1.424, "structure_is_from": "the Materials Project"}, {"formula": "Rb2ZnCl4", "space_group": "Pnma", "share_of_atoms": 0.35, "formation_energy_eV_per_atom": -1.991, "structure_is_from": "the Materials Project"}, {"formula": "In7Cl9", "space_group": "Pa-3", "share_of_atoms": 0.178, "formation_energy_eV_per_atom": -1.137, "structure_is_from": "the Materials Project"}, {"formula": "In", "share_of_atoms": 0.022}], "energy_above_that_mixture_meV_per_atom": 33}, "notes_on_the_results": {"notes": ["The crystal's relaxation moved far from the starting structure.", "Through its 4 Cl, Zn shares edges with 1 Zn and 1 In. Through its 4 Cl, In shares edges with 2 Zn. That count leaves out Rb.", "Started from a learned potential's guess instead, DFT relaxes the crystal into another form, which isn't clearly lower.", "No moments survive from a start with parallel spins.", "The band gap is indirect, from a point near k = (0.09, 0, −0.46) to the zone-boundary point k = (0, 1, 0). The least direct gap lies at the zone-boundary point k = (0, 1, 0). Here k is in the reciprocal axes of the conventional cell."], "on_the_method": {"known_error": "On compounds with a large volume per atom in our tests, it missed measured formation enthalpies by 0.06 eV per atom and volumes by 1.7% on average. Its competing phases and elements may have used any of our builds. Put on one zero, their energies agreed within 0.13 meV per atom in nine of ten, but about one magnetic run in fifty ended in another state."}}, "run_times": {"relaxation_and_ground_state": ["The learned potential PET-MAD, first guess at the structure, which DFT may not use (20 atoms): 13 s on 4 vCPUs (AMD EPYC).", "r²SCAN+rVV10 single point, 4 runs (20 atoms): from 12 s (75 k-points) to 20 s (81 k-points) on 16 vCPUs (Intel Xeon), summing to 66 s.", "r²SCAN+rVV10 relaxation, 6 runs (20 atoms): from 7 s (24 k-points, 2 steps) to 41 s (16 k-points, 14 steps) on 16 vCPUs (Intel Xeon), summing to 1.9 min.", "r²SCAN+rVV10 single point with band energies, 3 runs (20 atoms, 24 k-points): from 17 s (bands at 22 k-points) to 28 s (bands at 66 k-points) on 16 vCPUs (Intel Xeon), summing to 70 s.", "Together these used 67 vCPU-minutes."]}}